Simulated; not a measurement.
{"formula": "SnSb2Te4", "space_group": "Cmcm", "property": "plasma frequency and Fermi velocity", "method": {"name": "r²SCAN+rVV10", "program": "The DFT code and BoltzTraP2 26.3.1", "known_error": "In our tests on 28 metals, its plasma frequencies missed the measured ones by 13% in the median and were mostly too high, most of all in the magnets Fe and FeSn, at 1.7 and 2.6 times the measured."}, "caution": "Some of these results are doubtful; see the notes after them.", "values": {"plasma_frequency_eV": null, "rms_fermi_velocity_1e5_m_per_s": null, "resistivity_times_mean_free_path_1e-16_ohm_m2": null}, "structure": {"cell": {"a": 4.312, "b": 14.291, "c": 14.945}, "sites": [["Sn", "4c", 0, 0.0838, 0.25], ["Sb", "8f", 0, 0.3579, 0.0585], ["Te", "4a", 0, 0, 0], ["Te", "4c", 0, 0.4431, 0.25], ["Te", "8f", 0, 0.2744, 0.6232]], "relaxed_in": "r²SCAN+rVV10", "starting_structure": "a calculated one from the Alexandria database"}, "ground_state": {"method": "r²SCAN+rVV10", "program": "dft", "energy_above_hull_meV_per_atom": 57, "magnetic_order": "none"}, "notes_on_the_results": {"notes": ["BoltzTraP2 interpolated the bands from 1454 irreducible k-points. The sums over the Fermi surface are at 300 K, without spin–orbit coupling. The plasma frequency is Drude's, unscreened. All electrons are taken to have one mean free path λ, which isn't calculated. Correlations that make electrons heavier are left out. The figures below failed a check, so they are only a guide, and aren't given as values.", "The plasma frequency is 0.19 eV along b, 0.16 along a and 0.12 along c, with a root mean square of 0.16. The root-mean-square velocity is 3.25 × 10⁵ m/s. On their own k-mesh, these sums have 0.003 states per eV and atom at the Fermi level.", "The resistivity times λ is 4900 × 10⁻¹⁶ Ω m² along b, 6200 along a and 12000 along c, with a harmonic mean of 6600. A product of over 999 isn't given as a value, since it is only rough, and the k-mesh's noise can make it far too low.", "With under 0.02 states per eV and atom at the Fermi level the sums are unsure, since the k-meshes may miss or misjudge such small pockets of carriers. The valence and conduction bands overlap by next to nothing, if at all, so the number of carriers depends strongly on the temperature.", "A plasma frequency under 0.2 eV may be mostly the k-mesh's noise.", "The remaining notes are on the crystal's structure and ground state.", "Another structure of this formula, one from the Materials Project in space group R-3m, lies 56 meV per atom below the crystal.", "The ground state's bands, in r²SCAN+rVV10, touch or overlap only slightly, and that functional can close a real gap."]}, "run_times": {"this_property": ["r²SCAN+rVV10 single point with band energies, 10 runs (14 atoms, 80 k-points): from 20 s (bands at 50 k-points) to 97 s (bands at 727 k-points) on 16 vCPUs (Intel Xeon), summing to 9.6 min.", "BoltzTraP2, band interpolation and Boltzmann transport, 5 runs (14 atoms, 7 bands): from 3 s (50 irreducible k-points) to 9 s (1,454 irreducible k-points) on 4 vCPUs (AMD EPYC), summing to 23 s.", "Together these used 2.6 vCPU-hours."]}}